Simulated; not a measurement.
{"formula": "CsMnPO4", "space_group": "Pna2_1", "property": "band gap", "method": {"name": "HSE06, without phonons or spin–orbit coupling", "program": "dft"}, "notes": ["Excitations within a partly filled d shell can absorb light far below this gap.", "The remaining notes are on the crystal's structure and ground state.", "r²SCAN+U can choose the wrong magnetic order, or give one to a crystal that really has none."], "structure": {"cell": {"a": 9.297, "b": 9.593, "c": 5.57}, "sites": [["Cs", "4a", 0.0044, 0.2154, 0], ["Mn", "4a", 0.18, 0.5808, 0.0115], ["P", "4a", 0.2007, 0.4141, 0.511], ["O", "4a", 0.036, 0.4082, 0.5053], ["O", "4a", 0.2404, 0.7752, 0.1082], ["O", "4a", 0.2514, 0.5331, 0.6778], ["O", "4a", 0.241, 0.9413, 0.7553]], "relaxed_in": "r²SCAN+U (U = 1.7 eV on Mn)", "starting_structure": "a guess, made by putting other elements into another crystal's structure, and relaxing or resizing it with learned potentials"}, "values": {"band_gap_eV": 4.97, "gap_type": "direct", "valence_top_at": "Γ", "conduction_bottom_at": "Γ", "least_direct_gap_eV": 4.97, "sizes_of_the_largest_moments_within_atomic_spheres_μB": {"Mn": 4.06}}, "ground_state": {"method": "r²SCAN+U", "program": "dft", "energy_above_hull_meV_per_atom": 0, "band_gap_eV": 4.02, "magnetic_order": "antiferromagnetic"}, "notes_on_the_results": {"on_the_method": {"known_error": "We have no test on such salts of divalent manganese, and in our tests on ten ionic halides without moments, to which it gave 4 to 6 eV, HSE06 was 1.1 to 2.6 eV narrower than the measured band gap."}}, "run_times": {"this_property": ["HSE06 single point with band energies (28 atoms, 12 k-points, bands at 4 k-points, spin-polarised): 42 s on 16 vCPUs (AMD EPYC)."]}}